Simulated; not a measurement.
{"formula": "C20H22F4O6S2", "space_group": "C2", "property": "effective masses", "method": {"name": "r²SCAN+rVV10 without spin–orbit coupling or phonons, as the bare bands' conductivity masses, averaged over each edge's carriers at 300 K", "program": "The DFT code and BoltzTraP2 26.3.1"}, "notes": ["A carrier's mass is the harmonic mean over directions.", "The distance to the next band is the least at one k-point, among the states within 0.1 eV of the edge.", "A density-of-states mass gives the effective density of states at 300 K, and can lie under the conductivity mass where a band isn't parabolic.", "Values are capped at 50 mₑ. A heavier mass is only rough, and the interpolation's noise can make it far too light.", "Coordinates of k are in the reciprocal axes of the conventional cell.", "The remaining notes are on the crystal's structure and ground state.", "In a crystal of molecules, the gap in r²SCAN+rVV10 was typically 35 to 45% narrower than by G₀W₀ in our tests."], "structure": {"cell": {"a": 24.088, "b": 5.489, "c": 7.87, "beta": 96.44}, "sites": [["C", "4c", 0.0099, -0.0184, 0.0947], ["C", "4c", 0.0438, 0.2035, 0.1533], ["C", "4c", 0.0688, 0.1819, 0.3367], ["C", "4c", 0.159, 0.4053, 0.6645], ["C", "4c", 0.169, 0.1893, 0.7551], ["C", "4c", 0.1735, 0.7216, 0.1353], ["C", "4c", 0.2027, 0.5609, 0.6349], ["C", "4c", 0.2236, 0.1315, 0.8181], ["C", "4c", 0.2318, 0.7849, 0.2073], ["C", "4c", 0.2432, 1, 0.3007], ["H", "4c", 0.0176, 0.3654, 0.1386], ["H", "4c", 0.0257, 0.9666, 0.831], ["H", "4c", 0.0383, 0.1109, 0.4158], ["H", "4c", 0.1056, 0.0646, 0.349], ["H", "4c", 0.1346, 0.0711, 0.777], ["H", "4c", 0.1496, 0.6488, 0.2339], ["H", "4c", 0.1509, 0.8817, 0.0826], ["H", "4c", 0.1731, 0.583, 0.0357], ["H", "4c", 0.1942, 0.7301, 0.5661], ["H", "4c", 0.2093, 0.124, 0.3202], ["H", "4c", 0.2319, 0.965, 0.8905], ["O", "4c", 0.0523, 0.3392, 0.6714], ["O", "4c", 0.0847, 0.4268, 0.3921], ["O", "4c", 0.0858, 0.7491, 0.5953], ["S", "4c", 0.0903, 0.489, 0.5904], ["F", "4c", 0.0428, 0.773, 0.1276], ["F", "4c", 0.0872, 0.2348, 0.0499]], "relaxed_in": "r²SCAN+rVV10", "starting_structure": "a measured one from the Crystallography Open Database"}, "values": {"electron_mass_mₑ": 4.6, "electron_masses_by_direction_mₑ": {"along b": 1.7, "along c": 19, "normal to the bc plane": "over 50"}, "electron_density_of_states_mass_mₑ": 8.9, "effective_density_of_conduction_states_at_300_K_per_cm3": 6.6e+20, "conduction_bottom_at": "near k = (0.83, 0.43, 0)", "distance_to_the_next_conduction_band_eV": 0.0, "hole_mass_mₑ": 24, "hole_masses_by_direction_mₑ": {"along b": 16, "at 2° from the normal to the ab plane": 20, "at 2° from a": "over 50"}, "hole_density_of_states_mass_mₑ": 10, "effective_density_of_valence_states_at_300_K_per_cm3": 8.5e+20, "valence_top_at": "zone-boundary point k = (1, 0, −0.5)", "distance_to_the_next_valence_band_eV": 0.0}, "ground_state": {"method": "r²SCAN+rVV10", "program": "dft", "energy_above_hull_meV_per_atom": 248, "magnetic_order": "none"}, "notes_on_the_results": {"notes": ["Electrons, whose edge lies at a point near k = (0.83, 0.43, 0): 1.67 mₑ along b, 19.1 along c and 740 normal to the bc plane, with a harmonic mean of 4.60. Their density-of-states mass, with all bands and valleys, is 8.87 mₑ. At the edge's own wavevector, the next band lies 0.05 eV higher. Among the states within 0.1 eV of the edge, that vertical distance falls to zero.", "Holes, whose edge lies at the zone-boundary point k = (1, 0, −0.5): 15.7 mₑ along b, 19.5 at 2° from the normal to the ab plane and 87 at 2° from a, with a harmonic mean of 23.8. Their density-of-states mass, with all bands and valleys, is 10.4 mₑ. At the edge's own wavevector, the next band lies 0.22 eV lower. Among the states within 0.1 eV of the edge, that vertical distance falls to zero.", "The remaining notes are on the crystal's structure and ground state.", "Its volume ends 7% smaller than in the measured structure from which it began. The calculation leaves out thermal and zero-point expansion."], "on_the_method": {"known_error": "We have no test on crystals of molecules or on bands as narrow as its electrons' and holes', whose masses depend strongly on the functional, and whose real carriers often hop as small polarons."}}, "run_times": {"this_property": ["r²SCAN+rVV10 single point with band energies, 6 runs (54 atoms, 25 k-points): from 9 s (bands at 1 k-point) to 1.7 min (bands at 320 k-points) on 16 vCPUs (AMD EPYC), summing to 6.0 min.", "BoltzTraP2, band interpolation and Boltzmann transport (54 atoms, 7 bands, 447 irreducible k-points): 3 s on 4 vCPUs (AMD EPYC).", "Together these used 97 vCPU-minutes."]}}